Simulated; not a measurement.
{"formula": "ZrCu2Ga3", "space_group": "Cmmm", "property": "optical response and colour of a metal", "method": {"name": "r²SCAN", "program": "dft", "known_error": "In our tests on 21 metals, its reflectance near 633 nm missed the measured one by 4 percentage points in the median, but by 19 to 28 in copper, TiN and AuAl₂, and in an earlier test by 38 in VN."}, "notes": ["The spectrum is that of independent particles, without local fields or spin–orbit coupling. The free electrons' damping isn't calculated, but taken as 0.1 eV. The transitions between bands are smeared by 0.1 eV, and their lifetimes, which would smooth peaks and dips, are left out.", "A reflectance is a flat surface's at normal incidence, and the colour is that of its mirror reflection in daylight. They and ε are means over polarisations. The film is free-standing and has that mean ε, and the sunlight is AM1.5G. The sphere is far smaller than the wavelength, and a value for a range is a mean over photon energy. The dip is the lowest clear local minimum from 390 to 750 nm, and its place is only rough.", "r²SCAN puts the filled d bands of Cu too high, so any transitions from them begin too low, in a true metal by some tenths of an eV.", "The lowest plasmon is taken as the first energy at which ε₁ rises through zero with an ε₂ under 2, or under 5 if that zero is sharp. The strongest peak of energy loss can lie far higher. Over 8 eV ε₁ often grazes zero, so the plasmon can be many eV wide, and another zero could have counted. Its energy hasn't been tested against measurement."], "structure": {"cell": {"a": 3.914, "b": 11.86, "c": 3.93}, "sites": [["Zr", "2a", 0, 0, 0], ["Cu", "4i", 0, 0.3143, 0], ["Ga", "2c", 0.5, 0, 0.5], ["Ga", "4j", 0, 0.1722, 0.5]], "relaxed_in": "r²SCAN", "starting_structure": "a calculated one from the Alexandria database"}, "values": {"unscreened_plasma_energy_of_free_electrons_eV": 5.72, "least_unscreened_plasma_energy_over_polarisations_eV": 4.15, "polarisation_of_plasmon_and_onset": "along c", "lowest_plasmon_eV": 15.12, "interband_onset_eV": null, "reflectance_percent": {"450 nm": 52, "550 nm": 51, "633 nm": 50, "650 nm": 49}, "permittivity_at_633_nm": {"ε1": 5.6, "ε2": 19}, "dip_in_reflectance": {"wavelength_nm": 660, "reflectance_percent": 49}, "interband_ε2": {"0.5 eV": 43, "0.75 eV": 25, "1 eV": 22, "1.25 eV": 21, "1.5 eV": 19, "2 eV": 19, "3 eV": 19, "5 eV": 10}, "colour_CIELAB": {"L*": 77, "a*": 0, "b*": 0, "C*": 0}, "sunlight_absorbed_by_an_opaque_piece_percent": 41, "daylight_through_a_10_nm_film_percent": 21, "width_of_hyperbolic_range_eV": 0.0, "absorption_of_a_small_sphere_in_water_um2_per_um3": {"400 to 700 nm": 12, "700 to 1350 nm": 6.1}, "mean_interband_ε2_from_800_to_2500_nm": 24}, "ground_state": {"method": "r²SCAN", "program": "dft", "energy_above_hull_meV_per_atom": 99, "magnetic_order": "none"}, "notes_on_the_results": {"notes": ["The free electrons' plasma energy is 5.72 eV (5.6 along a, 4.2 along b and 7.1 along c). The plasmon is given for light polarised along c, where the crystal conducts best. That polarisation's ε₁ first rises through zero at 1.82 eV, but with an ε₂ of 13 that is too damped to count as a plasmon. The lowest zero that is sharp, or has little loss, is the plasmon at 15.12 eV.", "Up to 8 eV, the mean ε₂ of the transitions between bands has a local peak of 21 at 2.4 eV. For light polarised along c, the ε₂ of the transitions between bands is already over 1 at 0.3 eV, the lowest energy that is looked at, so no onset is given. A clear window, in which it stays under 1 just above the plasmon, is looked for only where the plasmon lies under 5 eV.", "At 633 nm, depending on the polarisation, it reflects 51% along a, 51% along b and 48% along c, a contrast of 4 points by the unrounded values.", "The absorption of a small sphere of it in water has no strong, clear peak between 0.5 and 5 eV, but rises to 51 μm² per μm³ by 5 eV. The sphere's plasmon needs ε₁ near −3.5 and a small ε₂.", "From 2.50 eV to 3.64 eV, ε₁ is negative for one polarisation and positive for another, and that is the widest of several such stretches. But to count as hyperbolic it has to be larger in size than ε₂ in both, and no such range is 0.05 eV wide. Within that stretch it comes nearest at 3.00 eV, where ε is 1.6 + 19i along a, −5.2 + 22i along b and 3.1 + 15i along c."]}, "run_times": {"this_property": ["r²SCAN single point with independent-particle optics (6 atoms, 648 k-points, 324-point k-mesh for the optics, 80 bands, k·p interpolation between the k-points): 1.9 min on 4 vCPUs (Intel Xeon)."]}}